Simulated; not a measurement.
{"formula": "PbPaNS2", "space_group": "P4/nmm", "property": "band gap", "method": {"name": "HSE06, without phonons or spin–orbit coupling, but for the values that name the coupling", "program": "dft", "known_error": "In our three tests on gaps that end in an empty f level, HSE06 without spin–orbit coupling lay 0 to 1.1 eV above the measured optical gap."}, "notes": ["HSE06's band edges were sought on its k-mesh, at points where the ground state's bands lie at or near their edges, and where its own levels pointed to a narrower gap. So a place that symmetry doesn't fix is usually taken from those bands, and is only rough.", "The change that spin–orbit coupling makes to the gap is from HSE06 made self-consistent with it.", "Coordinates of k are in the reciprocal axes of the conventional cell.", "The remaining notes are on the crystal's structure and ground state.", "Few compounds of Pa have been made, so a missing competing phase is likelier than usual."], "structure": {"origin_choice": 2, "cell": {"a": 3.901, "c": 13.028}, "sites": [["Pb", "2c", 0.25, 0.25, 0.3854], ["Pa", "2c", 0.25, 0.25, 0.9067], ["N", "2a", 0.75, 0.25, 0], ["S", "2c", 0.25, 0.25, 0.1807], ["S", "2c", 0.25, 0.25, 0.6771]], "relaxed_in": "r²SCAN+rVV10", "starting_structure": "a calculated one from the Alexandria database"}, "values": {"band_gap_eV": 1.21, "gap_type": "indirect", "valence_top_at": "near k = (0.12, 0, 0.06)", "conduction_bottom_at": "Γ", "least_direct_gap_eV": 1.28, "least_direct_gap_at": "Γ", "band_gap_with_spin_orbit_eV": 1.17, "gap_type_with_spin_orbit": "direct, or nearly so", "least_direct_gap_with_spin_orbit_eV": 1.17}, "ground_state": {"method": "r²SCAN+rVV10", "program": "dft", "energy_above_hull_meV_per_atom": 70, "band_gap_eV": 0.72, "band_gap_with_spin_orbit_eV": 0.68, "magnetic_order": "none"}, "notes_on_the_results": {"notes": ["At their nearest, the two edges' k-points lie 0.19 Å⁻¹ apart.", "The coupling changes the ground state's gap by at most a third, and on average narrows its direct gaps by under a third of the least one, so the bands are taken not to be inverted by it."]}, "run_times": {"this_property": ["HSE06 single point with band energies, 2 runs (10 atoms, bands at 5 k-points): 77 s (50 k-points) and 1.7 min (98 k-points) on 16 vCPUs (Intel Xeon).", "HSE06 single point, 2 runs (10 atoms): 27 s (50 k-points) and 59 s (98 k-points) on 16 vCPUs (Intel Xeon).", "HSE06+SOC single point with band energies (10 atoms, 50 k-points, bands at 2 k-points): 4.5 min on 16 vCPUs (Intel Xeon).", "Together these used 2.4 vCPU-hours."]}}